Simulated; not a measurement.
{"formula": "Co2MnSi", "space_group": "Fm-3m", "property": "relaxed structure and ground state", "method": {"name": "r²SCAN+rVV10", "program": "dft", "in_general": "The crystal is relaxed with density functional theory in a plane-wave PAW code, using r²SCAN+rVV10, with spin. That is r²SCAN, a meta-GGA functional, with the nonlocal rVV10 term for dispersion forces. DFT starts from a learned potential's guess (PET-MAD or PET-OMat) where that lies near the starting structure, and from the starting structure too where the guess goes far. A few collinear magnetic orders are tried wherever a moment survives, and the relaxation keeps the starting symmetry unless such an order lowers it. All this is at 0 K, for perfectly ordered crystals, without zero-point energy, spin–orbit coupling or a Hubbard U.", "caveats": ["r²SCAN puts the magnetic metals Cr, Fe and Co too low in energy beside many of their compounds, so one that has been made can seem unstable, most of all where that element is among its competing phases. In our tests, the formation energies of CoSb, Co₂P, Zr₂Co, HfCo₂, FeGe, FeSi and Cr₃Si lay about 0.1 to 0.2 eV per atom above measured ones, but those of Pt's alloys with Cr or Fe (CrPt₃, FePt, FePt₃ and Fe₃Pt) lay about as far below."]}, "notes": ["r²SCAN puts the magnetic metals Cr, Fe and Co too low in energy beside many of their compounds, so one that has been made can seem unstable, most of all where that element is among its competing phases. In our tests, the formation energies of CoSb, Co₂P, Zr₂Co, HfCo₂, FeGe, FeSi and Cr₃Si lay about 0.1 to 0.2 eV per atom above measured ones, but those of Pt's alloys with Cr or Fe (CrPt₃, FePt, FePt₃ and Fe₃Pt) lay about as far below."], "structure": {"cell": {"a": 5.571}, "sites": [["Co", "8c", 0.25, 0.25, 0.25], ["Mn", "4a", 0, 0, 0], ["Si", "4b", 0.5, 0.5, 0.5]], "relaxed_in": "r²SCAN+rVV10", "starting_structure": "a calculated one from the Materials Project", "before_relaxation": {"space_group": "Fm-3m", "cell": {"a": 5.585}, "sites": [["Co", "8c", 0.25, 0.25, 0.25], ["Mn", "4a", 0, 0, 0], ["Si", "4b", 0.5, 0.5, 0.5]]}}, "values": {"volume_Å3_per_atom": 10.8, "density_g_per_cm3": 7.72, "formation_energy_eV_per_atom": -0.511, "cohesive_energy_eV_per_atom": 5.08, "band_gap_eV": 0.0, "magnetic_order": "ferromagnetic", "net_spin_moment_μB_per_formula_unit": 5.0, "largest_atomic_spin_moment_μB": 3.07}, "notes_on_the_results": {"notes": ["Relaxed Co₂MnSi: space group Fm-3m, 4 atoms in the primitive cell, 10.80 Å³ per atom, 7.72 g/cm³", "Neighbours: Co has 4 Si at 2.41 Å, 4 Mn at 2.41 Å and 6 Co at 2.79 Å. Mn has 8 Co at 2.41 Å and 6 Si at 2.79 Å. Si has 8 Co at 2.41 Å and 6 Mn at 2.79 Å. The shortest Mn–Mn distance is 3.94 Å and Si–Si 3.94 Å.", "Formation energy: −0.511 eV per atom, from ferromagnetic fcc Co (space group Fm-3m, lower in r²SCAN+rVV10 than its usual form), antiferromagnetic δ-Mn (space group Im-3m, lower in r²SCAN+rVV10 than its usual form) and Si (space group Fd-3m).", "Cohesive energy: 5.08 eV per atom, from free atoms. The elements' own are Co 4.99, Mn 3.46, Si 4.82. The calculated values leave out spin–orbit coupling.", "Magnetism: ferromagnetic, with a net moment of 5.00 μB per formula unit (μ₀M = 1.348 T). The moments within atomic spheres, whose radii are about 0.4 of each atom's shortest bond and so grow with it, are Co 1.09, Mn 3.07, Si −0.07 μB.", "This is the lowest state found from eight collinear starts. On the structure relaxed from parallel spins, rougher runs with fewer k-points give the states these energies in meV per Co or Mn atom, by the share of pairs that are opposed: parallel, 0; 1/4 of Co–Mn at 2.41 Å and 1/3 of Co–Co at 2.79 Å, +155; 1/4 of Co–Mn at 2.41 Å and half of Co–Co at 2.79 Å, +195. With each relaxed and with the full k-points, the best other state of short period lies 186 meV per Co or Mn atom higher. An order that turns over less often, as with two layers up and two down, or unevenly, as with one spin in four, lies closer to parallel spins, at +155 meV per Co or Mn atom in the rougher runs, but isn't counted as the best other state. The list leaves out further states, from +222 up.", "Band gap (r²SCAN+rVV10): none, so it is a metal. The density of states at the Fermi level, averaged over about 0.1 eV, is 0.28 per eV per atom. Its spin polarisation is 100%, in favour of the majority spin. It is a half-metal: the minority spin has a gap of 1.66 eV, with the Fermi level 0.25 eV above the gap's lower edge."]}, "run_times": {"this_calculation": ["r²SCAN+rVV10 single point, 6 runs (spin-polarised): from 6 s (4 atoms, 9×9×9 k-mesh, light settings) to 12 s (8 atoms, 512 k-points, light settings) on 4 vCPUs, summing to 56 s.", "r²SCAN+rVV10 single point, 3 runs (spin-polarised): from 6 s (8 atoms, 1,323 k-points) to 16 s (16 atoms, 256 k-points, light settings) on 16 vCPUs (AMD EPYC), summing to 35 s.", "r²SCAN+rVV10 relaxation (4 atoms, 1,024 k-points, spin-polarised, 5 steps): 27 s on 4 vCPUs (Intel Xeon).", "r²SCAN+rVV10 relaxation, 4 runs (spin-polarised): from 8 s (4 atoms, 17×17×17 k-mesh, 4 steps) to 13 s (8 atoms, 490 k-points, 9 steps) on 16 vCPUs, summing to 37 s.", "r²SCAN+rVV10 single point, 3 runs (spin-polarised, light settings): from 10 s to 85 s (both of those: 4 atoms, 9×9×9 k-mesh) on 4 vCPUs, summing to 2.0 min.", "r²SCAN+rVV10 single point with band energies, 2 runs (4 atoms, 17×17×17 k-mesh, spin-polarised): 11 s (bands at 12 k-points) and 43 s (bands at 177 k-points) on 4 vCPUs.", "Together these used 36 vCPU-minutes."]}}